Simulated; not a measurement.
{"material": "MgGa₂ on AlGaN₂(000-1)", "family": "contacts to nitride semiconductors", "design": {"semiconductor": "AlGaN2", "face": "(000-1)", "contact": "MgGa2"}, "name": "MgGa₂ on AlGaN₂(000-1)", "semiconductor": "AlGaN2", "semiconductor_face": "(000-1)", "contact": "MgGa2", "contact_structure": "relaxed from COD 1523559", "contact_space_group": "P6_3/mmc", "spin": "none, so any magnetic order is left out", "terminating_element": null, "segregated_element": null, "method": "Periodic cells of alternating semiconductor and contact, each with two interfaces and its own orientation of the contact, which takes the strain. The learned potential PET-MAD chose each cell's endings and arrangement. Our DFT code then relaxed all but the semiconductor's middle in r²SCAN (PAW, 480 eV). A barrier joins r²SCAN's Fermi level to the bulk's HSE06 band edges through the electrostatic potential in that middle, with spin–orbit coupling in the valence edge. It is the named face's, and the interface energy is the mean of that face's and the opposite one's. The interface energy is against the bulk semiconductor and the strained contact, whose strain energy is the learned potential's, at the chemical potentials given, which are in the middle of any range that is left free, and against the pure element for any added atoms. That with no reservoir has each cell at the potentials that favour it least, of those that the two crystals allow with the difference between the two mixed elements held as given. A relaxation has settled once its forces are under 0.12 eV/Å and the next step promises under 0.03 eV, or once they are under 0.35 eV/Å and two steps have gained under 0.03 eV.", "check_against_measurements": {"summary": "This method failed its comparison with measurements on such contacts. Against published electron barriers of 13 contacts on GaN and AlN, it was 1.16 eV off (root mean square), though studies of n-type and p-type layers differ by more than that among themselves. Within one study, the difference between two contacts was 1.00 eV off, which is worse than the 0.42 eV of predicting none. AlGaN₂, BN, most compounds and interface energies are unchecked. That comparison came before the search was made to favour stoichiometric faces, and a rerun of most of its cases was still worse than predicting none. The calculated gaps of GaN and AlN are 3.15 and 5.61 eV, against a measured 3.43 (Liu et al., MRS Proceedings) and 6.02 (Physical Review B 82, 075208, 2010). So these values are this method's, and aren't known to be a real contact's.", "properties": {}}, "notes": ["with one cell, the barrier is that of the arrangement found, and another search could give a different one", "across this face the ordered alloy is a stack of pure planes, and each face is tried with only three of its four endings, so which parent compound's layer the contact meets, and a surplus of up to a plane, needn't be a preference", "on this polar face the barrier is rough, as the potential's slope in the semiconductor's middle is followed in a straight line to the face", "every interface is clean and at 0 K; the search lets the outer 3 to 4 Å of each crystal mix, which for a reactive metal can take up most or all of the contact, as that may be only 11 Å thick", "the search is short and can miss the lowest arrangement, and the barriers have no image lowering or band bending", "the k-mesh is shifted to leave out the zone's centre, so states at a band's very edge aren't sampled; a negative barrier means that the Fermi level lies in the band, and its size is rough", "VASP supplied the band edges' small steps from the k-mesh to the true extrema, and the spin–orbit shift", "the two mixed elements' chemical potentials differ as the energies of formation of AlN and GaN do, or as nearly as the contact allows", "in choosing the cells, any more or less N than a stoichiometric face has was priced at whichever end of the semiconductor's range of chemical potentials favours it least", "AlGaN₂ is an ordered crystal, which stands for the alloy with equal parts", "the search could add or remove outer atoms, so the element that meets the contact needn't be the one that usually ends this face"], "electron_barrier_eV": 0.93, "hole_barrier_eV": 3.25, "hse06_band_gap_eV": 4.18, "interface_energy_J_per_m2": 1.02, "interface_energy_with_no_reservoir_J_per_m2": 1.21, "values_are": "means over the cells", "cells_without_a_result": 0, "barrier_standard_error_eV": 0.27, "barrier_standard_error_is": "from the 0.27 eV by which such a contact's cells usually scatter", "chemical_potentials_against_the_elements_eV": {"Al": -2.07, "Ga": -0.11, "N": -1.18, "Mg": -0.22}, "cells": [{"contact_face": "(10-10)", "contact_strains_percent": [3.7, -2.8], "area_angstrom2": 60.0, "formula": "Al28Ga52Mg17N59", "electron_barrier_eV": 0.93, "hole_barrier_eV": 3.25, "interface_energy_J_per_m2": 1.02, "rough_electron_barrier_at_the_opposite_face_eV": 1.75, "k_mesh": [4, 4, 1], "largest_force_eV_per_angstrom": 0.097, "relaxation_settled": true, "thickest_mixed_layer_angstrom": 0.0, "contact_atoms": 41, "contact_atoms_over_3.6_angstrom_from_the_semiconductors": 24, "structure_from_the_learned_potential": {"lattice_angstrom": [[6.291, 5.448, 0.0], [-7.864, 2.724, 0.0], [-2.2, -1.182, 33.587]], "species": ["Ga", "Ga", "Ga", "Ga", "Ga", "Ga", "Mg", "Ga", "Ga", "N", "N", "Mg", "Mg", "N", "Mg", "Ga", "Ga", "Ga", "N", "N", "N", "N", "Ga", "N", "N", "Ga", "N", "Ga", "Ga", "Al", "Al", "Al", "Al", "Al", "Al", "Al", "N", "N", "N", "N", "N", "N", "N", "Ga", "Ga", "Ga", "Ga", "Ga", "Ga", "Ga", "N", "N", "N", "N", "N", "N", "N", "Al", "Al", "Al", "Al", "Al", "Al", "Al", "N", "N", "N", "N", "N", "N", "N", "Ga", "Ga", "Ga", "Ga", "Ga", "Ga", "Ga", "N", "N", "N", "N", "N", "N", "N", "Al", "Al", "Al", "Al", "Al", "Al", "Al", "N", "N", "N", "N", "N", "N", "N", "Ga", "Ga", "Ga", "Ga", "Ga", "Ga", "Ga", "N", "N", "N", "N", "N", "N", "N", "Al", "Al", "Al", "Al", "Al", "Al", "Al", "N", "N", "N", "N", "N", "N", "N", "Mg", "Mg", "Mg", "Mg", "Mg", "Ga", "Ga", "Ga", "Ga", "Ga", "Ga", "Ga", "Ga", "Mg", "Mg", "Mg", "Mg", "Ga", "Ga", "Ga", "Ga", "Ga", "Ga", "Ga", "Ga", "Mg", "Mg", "Mg", "Mg"], "cartesian_positions_angstrom": [[0.517, 2.764, -12.59], [-3.911, 3.61, -12.798], [1.345, 6.515, -12.518], [-2.294, 7.226, -12.72], [2.485, 2.025, -11.102], [3.68, 5.274, -11.081], [-0.054, 0.879, -10.724], [-1.363, 3.277, -10.172], [-0.194, 6.771, -10.208], [-6.054, 3.32, -9.911], [-1.916, 1.284, -9.905], [-2.815, 5.542, -10.505], [-3.963, 2.365, -10.214], [3.123, 3.656, -10.01], [1.155, 4.431, -10.456], [-6.25, 3.616, -7.983], [-1.639, 0.934, -7.962], [3.136, 3.642, -8.018], [-3.139, 5.498, -7.322], [-4.676, 2.705, -7.306], [-0.027, 5.413, -7.2], [-0.016, 0.047, -7.326], [-1.523, 6.388, -7.93], [1.595, 2.706, -7.324], [3.116, 5.43, -7.307], [-3.083, 3.674, -7.892], [-1.574, 2.707, -7.213], [1.506, 6.295, -7.957], [-0.017, 3.608, -7.91], [-4.707, 2.718, -5.382], [-3.145, 5.467, -5.383], [-1.569, 2.718, -5.333], [-0.003, 5.44, -5.33], [-0.003, 0.013, -5.397], [1.583, 2.716, -5.396], [3.138, 5.442, -5.39], [-6.287, 3.626, -4.836], [3.143, 3.63, -4.828], [-3.145, 3.646, -4.823], [-1.577, 6.368, -4.82], [-1.58, 0.896, -4.817], [0.012, 3.618, -4.803], [1.575, 6.355, -4.813], [-6.291, 3.632, -2.846], [3.145, 3.632, -2.846], [-3.145, 3.632, -2.846], [-1.573, 6.356, -2.846], [-1.573, 0.908, -2.846], [0.0, 3.632, -2.846], [1.573, 6.356, -2.846], [-4.718, 2.724, -2.178], [-3.145, 5.448, -2.178], [-1.573, 2.724, -2.178], [0.0, 5.448, -2.178], [0.0, 0.0, -2.178], [1.573, 2.724, -2.178], [3.145, 5.448, -2.178], [-4.718, 2.724, -0.286], [-3.145, 5.448, -0.286], [-1.573, 2.724, -0.286], [0.0, 5.448, -0.286], [0.0, 0.0, -0.286], [1.573, 2.724, -0.286], [3.145, 5.448, -0.286], [-6.291, 3.632, 0.286], [3.145, 3.632, 0.286], [-3.145, 3.632, 0.286], [-1.573, 6.356, 0.286], [-1.573, 0.908, 0.286], [0.0, 3.632, 0.286], [1.573, 6.356, 0.286], [-6.291, 3.632, 2.252], [3.145, 3.632, 2.252], [-3.145, 3.632, 2.252], [-1.573, 6.356, 2.252], [-1.573, 0.908, 2.252], [0.0, 3.632, 2.252], [1.573, 6.356, 2.252], [-4.718, 2.724, 2.919], [-3.145, 5.448, 2.919], [-1.573, 2.724, 2.919], [0.0, 5.448, 2.919], [0.0, 0.0, 2.919], [1.573, 2.724, 2.919], [3.145, 5.448, 2.919], [-4.717, 2.72, 4.804], [-3.142, 5.446, 4.803], [-1.575, 2.728, 4.804], [0.001, 5.452, 4.804], [-0.002, -0.002, 4.804], [1.574, 2.724, 4.806], [3.151, 5.45, 4.806], [-6.292, 3.625, 5.384], [3.153, 3.631, 5.386], [-3.152, 3.632, 5.402], [-1.574, 6.355, 5.406], [-1.569, 0.914, 5.398], [-0.004, 3.637, 5.384], [1.576, 6.351, 5.4], [-6.3, 3.614, 7.323], [-0.011, 3.651, 7.324], [3.169, 3.629, 7.328], [-3.166, 3.637, 7.352], [-1.56, 0.929, 7.348], [1.582, 6.34, 7.351], [-1.577, 6.355, 7.363], [1.571, 2.723, 7.945], [3.175, 5.44, 8.019], [-1.582, 2.756, 8.031], [-4.737, 2.708, 8.035], [-0.004, 0.004, 8.048], [0.002, 5.453, 8.049], [-3.145, 5.44, 8.07], [1.572, 2.722, 9.779], [3.244, 5.416, 9.881], [-1.585, 2.824, 9.897], [-4.793, 2.661, 9.901], [6.287, 5.44, 9.928], [-0.015, 5.46, 9.928], [-3.134, 5.457, 9.963], [-1.553, 1.017, 10.569], [3.099, 3.594, 10.553], [-1.568, 6.366, 10.558], [1.661, 6.28, 10.568], [-6.312, 3.692, 10.563], [0.055, 3.617, 10.56], [-3.244, 3.592, 10.63], [-3.169, 1.833, 11.984], [1.586, 4.545, 11.894], [0.0, 1.82, 11.959], [-4.747, 4.49, 11.976], [-1.478, 6.415, 12.621], [0.993, 7.348, 13.864], [4.562, 5.847, 13.97], [4.058, 3.405, 14.167], [0.262, 4.962, 14.306], [1.616, 2.882, 14.103], [-2.101, 4.446, 14.861], [-7.208, 3.354, 14.617], [-3.071, 2.144, 15.175], [2.649, 4.977, 15.947], [-0.269, 6.601, 16.436], [-0.007, 3.058, 16.439], [-4.85, 4.076, 16.022], [-8.59, 3.086, 16.832], [-4.2, 1.846, 17.763], [-2.95, 6.012, 16.952], [1.11, 4.974, 18.162], [-1.821, 2.062, 18.47], [-6.231, 3.36, 18.403], [-1.371, 4.655, 18.573], [-5.104, 5.769, 18.331], [2.184, 5.968, 20.407], [-2.404, 7.377, 19.537], [-3.488, 3.597, 20.346], [0.546, 2.9, 20.041]]}, "structure_relaxed_in_r2scan": {"lattice_angstrom": [[6.291, 5.448, 0.0], [-7.864, 2.724, 0.0], [-2.249, -1.198, 33.514]], "species": ["Ga", "Ga", "Ga", "Ga", "Ga", "Ga", "Mg", "Ga", "Ga", "N", "N", "Mg", "Mg", "N", "Mg", "Ga", "Ga", "Ga", "N", "N", "N", "N", "Ga", "N", "N", "Ga", "N", "Ga", "Ga", "Al", "Al", "Al", "Al", "Al", "Al", "Al", "N", "N", "N", "N", "N", "N", "N", "Ga", "Ga", "Ga", "Ga", "Ga", "Ga", "Ga", "N", "N", "N", "N", "N", "N", "N", "Al", "Al", "Al", "Al", "Al", "Al", "Al", "N", "N", "N", "N", "N", "N", "N", "Ga", "Ga", "Ga", "Ga", "Ga", "Ga", "Ga", "N", "N", "N", "N", "N", "N", "N", "Al", "Al", "Al", "Al", "Al", "Al", "Al", "N", "N", "N", "N", "N", "N", "N", "Ga", "Ga", "Ga", "Ga", "Ga", "Ga", "Ga", "N", "N", "N", "N", "N", "N", "N", "Al", "Al", "Al", "Al", "Al", "Al", "Al", "N", "N", "N", "N", "N", "N", "N", "Mg", "Mg", "Mg", "Mg", "Mg", "Ga", "Ga", "Ga", "Ga", "Ga", "Ga", "Ga", "Ga", "Mg", "Mg", "Mg", "Mg", "Ga", "Ga", "Ga", "Ga", "Ga", "Ga", "Ga", "Ga", "Mg", "Mg", "Mg", "Mg"], "cartesian_positions_angstrom": [[0.536, 2.726, -12.523], [-3.811, 3.762, -12.71], [1.361, 6.512, -12.5], [-2.314, 7.237, -12.697], [2.472, 2.026, -11.067], [3.654, 5.304, -11.086], [-0.039, 0.821, -10.718], [-1.33, 3.242, -10.303], [-0.168, 6.761, -10.279], [-6.052, 3.306, -9.884], [-1.88, 1.276, -9.899], [-2.824, 5.538, -10.498], [-3.95, 2.367, -10.22], [3.131, 3.664, -9.984], [1.184, 4.448, -10.446], [-6.252, 3.616, -7.975], [-1.64, 0.942, -7.965], [3.137, 3.648, -8.01], [-3.136, 5.495, -7.314], [-4.69, 2.71, -7.268], [-0.026, 5.414, -7.209], [-0.021, 0.037, -7.323], [-1.521, 6.382, -7.974], [1.583, 2.715, -7.321], [3.121, 5.436, -7.288], [-3.102, 3.666, -7.937], [-1.578, 2.719, -7.214], [1.514, 6.312, -7.968], [-0.035, 3.612, -7.953], [-4.708, 2.719, -5.378], [-3.143, 5.463, -5.395], [-1.572, 2.724, -5.349], [-0.005, 5.44, -5.345], [-0.007, 0.009, -5.409], [1.575, 2.72, -5.406], [3.137, 5.444, -5.392], [-6.292, 3.629, -4.821], [3.142, 3.629, -4.816], [-3.145, 3.647, -4.804], [-1.577, 6.367, -4.807], [-1.579, 0.901, -4.805], [0.009, 3.622, -4.792], [1.574, 6.355, -4.797], [-6.291, 3.632, -2.846], [3.145, 3.632, -2.846], [-3.145, 3.632, -2.846], [-1.573, 6.356, -2.846], [-1.573, 0.908, -2.846], [0.0, 3.632, -2.846], [1.573, 6.356, -2.846], [-4.718, 2.724, -2.178], [-3.145, 5.448, -2.178], [-1.573, 2.724, -2.178], [0.0, 5.448, -2.178], [0.0, 0.0, -2.178], [1.573, 2.724, -2.178], [3.145, 5.448, -2.178], [-4.718, 2.724, -0.286], [-3.145, 5.448, -0.286], [-1.573, 2.724, -0.286], [0.0, 5.448, -0.286], [0.0, 0.0, -0.286], [1.573, 2.724, -0.286], [3.145, 5.448, -0.286], [-6.291, 3.632, 0.286], [3.145, 3.632, 0.286], [-3.145, 3.632, 0.286], [-1.573, 6.356, 0.286], [-1.573, 0.908, 0.286], [0.0, 3.632, 0.286], [1.573, 6.356, 0.286], [-6.291, 3.632, 2.252], [3.145, 3.632, 2.252], [-3.145, 3.632, 2.252], [-1.573, 6.356, 2.252], [-1.573, 0.908, 2.252], [0.0, 3.632, 2.252], [1.573, 6.356, 2.252], [-4.718, 2.724, 2.919], [-3.145, 5.448, 2.919], [-1.573, 2.724, 2.919], [0.0, 5.448, 2.919], [0.0, 0.0, 2.919], [1.573, 2.724, 2.919], [3.145, 5.448, 2.919], [-4.719, 2.717, 4.808], [-3.143, 5.444, 4.807], [-1.577, 2.726, 4.808], [-0.002, 5.45, 4.808], [-0.003, -0.005, 4.808], [1.572, 2.721, 4.811], [3.149, 5.447, 4.81], [-6.294, 3.622, 5.38], [3.153, 3.628, 5.382], [-3.153, 3.63, 5.397], [-1.575, 6.352, 5.405], [-1.568, 0.913, 5.392], [-0.005, 3.635, 5.381], [1.574, 6.349, 5.396], [-6.302, 3.608, 7.329], [-0.011, 3.647, 7.331], [3.168, 3.621, 7.334], [-3.168, 3.631, 7.357], [-1.56, 0.924, 7.351], [1.58, 6.334, 7.356], [-1.579, 6.347, 7.373], [1.569, 2.716, 7.933], [3.175, 5.436, 7.997], [-1.584, 2.75, 8.015], [-4.738, 2.701, 8.023], [-0.006, -0.002, 8.035], [0.002, 5.446, 8.041], [-3.147, 5.432, 8.06], [1.574, 2.711, 9.784], [3.24, 5.408, 9.873], [-1.587, 2.809, 9.897], [-4.795, 2.652, 9.903], [6.284, 5.437, 9.935], [-0.015, 5.447, 9.942], [-3.148, 5.446, 9.977], [-1.554, 1.009, 10.541], [3.096, 3.593, 10.516], [-1.574, 6.358, 10.536], [1.663, 6.267, 10.54], [-6.311, 3.68, 10.536], [0.052, 3.604, 10.532], [-3.248, 3.58, 10.609], [-3.171, 1.807, 11.991], [1.612, 4.517, 11.907], [-0.004, 1.838, 11.994], [-4.78, 4.422, 12.036], [-1.489, 6.439, 12.616], [0.994, 7.306, 13.854], [4.599, 5.871, 13.962], [4.036, 3.433, 14.152], [0.207, 4.944, 14.258], [1.627, 2.918, 14.099], [-2.133, 4.45, 14.787], [-7.182, 3.376, 14.562], [-3.099, 2.171, 15.099], [2.625, 5.002, 15.932], [-0.242, 6.62, 16.395], [0.014, 3.074, 16.444], [-4.858, 4.085, 16.042], [-8.484, 3.091, 16.869], [-4.186, 1.866, 17.77], [-2.948, 6.034, 16.949], [1.102, 4.997, 18.141], [-1.833, 2.042, 18.45], [-6.234, 3.407, 18.397], [-1.382, 4.649, 18.505], [-5.066, 5.784, 18.318], [2.141, 5.994, 20.368], [-2.393, 7.344, 19.536], [-3.417, 3.642, 20.37], [0.504, 2.892, 19.988]]}}], "notes_on_the_results": {"notes": ["the search could add or remove atoms at the chemical potentials given, as if from a reservoir, and the interface energy includes what that gained; had the two crystals been their only source, with pure elements left over or the alloy's proportions shifted, the same cells would give 1.21 J/m², or less if those elements reacted in turn"]}, "run_times": ["structure search with the learned potential PET-MAD, 2 runs (156 to 179 atoms): 630 to 697 s each on 16 vCPUs (Intel Xeon).", "r²SCAN relaxation in our DFT code (156 atoms): 192 s on 16 vCPUs (AMD EPYC).", "r²SCAN single point in our DFT code (156 atoms): 1,442 s on 16 vCPUs (Intel Xeon)."]}